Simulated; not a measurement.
{"formula": "EuLuCuTe3", "space_group": "Cmcm", "property": "relaxed structure and formation energy", "method": {"name": "r²SCAN+rVV10", "program": "our DFT code"}, "notes": ["A learned potential took the relaxation's first steps, and DFT finished it. No distortion of lower symmetry was looked for, except any that an order of spins or orbitals brings, so the crystal may be unstable against one.", "The values with spin–orbit coupling rest on a further run, with no atom moved and the spins started along c. All the others leave it out. In our tests on six compounds, our DFT code and VASP differed by 0.01 eV per atom on average in the coupling's effect on the formation energy.", "The hull is built from a list of measured and predicted phases of these elements, in the same method. Most of those were relaxed by a learned potential and then loosely by DFT, which in a few left the potential's cell as it was.", "In our tests the cohesive energies of 22 transition metals missed by 0.4 eV per atom on average, and a compound carries its elements' errors in proportion.", "A label such as Te1 counts that element's sites, in the structure's order.", "Our list of phases has no other structure of this formula, so none was compared.", "r²SCAN can make the volume of a compound of divalent Eu 5% too small.", "Its two gaps alone don't show whether spin–orbit coupling has inverted the bands.", "With spin–orbit coupling a gap in r²SCAN+rVV10 is usually too narrow, unless the bands are inverted, so it needn't be nearer the real one than the gap without.", "r²SCAN+rVV10 can choose the wrong magnetic order, or give one to a crystal that really has none."], "caution": "Some of these results are doubtful; see the notes after them.", "values": {"formation_energy_eV_per_atom": -1.334, "energy_above_hull_meV_per_atom": 0, "cohesive_energy_eV_per_atom": 4.44, "band_gap_eV": 0.18, "gap_is_direct": false, "least_direct_gap_eV": 0.23, "density_g_per_cm3": 7.67, "volume_Å3_per_atom": 27.89, "magnetic_order": "ferromagnetic", "kind_of_order_is_decided_in_this_method": false, "net_moment_μB_per_formula_unit": 7.0, "formation_energy_with_spin_orbit_eV_per_atom": -1.322, "band_gap_with_spin_orbit_eV": 0.05, "dimensions_of_bonding": 3, "is_polar": false, "nearest_neighbours_Å": {"Cu–Te": 2.62, "Lu–Te": 3.0, "Eu–Te": 3.28}, "neighbours": {"Eu": "8 Te (2 at 3.28, 4 at 3.31 and 2 at 3.83 Å) and 2 Cu at 3.71 Å", "Lu": "6 Te (2 at 3.00 and 4 at 3.01 Å) and 4 Cu at 3.52 Å [LuTe₆ octahedron]", "Cu": "4 Te (2 at 2.62 and 2 at 2.64 Å), 4 Lu at 3.52 Å and 2 Eu at 3.71 Å [CuTe₄ tetrahedron, angles 105 to 111°]", "Te1": "2 Cu at 2.64 Å (107° apart), 2 Lu at 3.00 Å and 2 Eu at 3.28 Å", "Te2": "1 Cu at 2.62 Å, 2 Lu at 3.01 Å and 3 Eu (2 at 3.31 and 1 at 3.83 Å)"}, "lowest_mixture_of_other_formulas": [{"formula": "EuLu2Te4", "space_group": "Pnma", "share_of_atoms": 0.583, "formation_energy_eV_per_atom": -1.675, "structure_is_by_analogy": true}, {"formula": "Eu2CuTe4", "space_group": "P-4m2", "share_of_atoms": 0.292, "formation_energy_eV_per_atom": -1.184, "structure_is_from": "the Materials Project"}, {"formula": "Cu", "share_of_atoms": 0.125}], "energy_above_that_mixture_meV_per_atom": -12}, "structure": {"cell": {"a": 4.257, "b": 14.195, "c": 11.074}, "sites": [["Eu", "4c", 0, 0.2434, 0.25], ["Lu", "4a", 0, 0, 0], ["Cu", "4c", 0, 0.5294, 0.25], ["Te", "4c", 0, 0.9192, 0.25], ["Te", "8f", 0, 0.3584, 0.5625]], "relaxed_in": "r²SCAN+rVV10", "before_relaxation": {"source": "a calculated one from the Open Quantum Materials Database", "space_group": "Cmcm", "cell": {"a": 4.263, "b": 14.218, "c": 11.14}, "sites": [["Eu", "4c", 0, 0.2427, 0.25], ["Lu", "4a", 0, 0, 0], ["Cu", "4c", 0, 0.5315, 0.25], ["Te", "4c", 0, 0.9183, 0.25], ["Te", "8f", 0, 0.3567, 0.5618]]}}, "notes_on_the_results": {"notes": ["Through its 8 Te, Eu shares faces with 2 Eu, edges with 4 Eu, 6 Lu and 3 Cu, and corners with 4 Lu and 4 Cu. Through its 6 Te, Lu shares edges with 6 Eu, 2 Lu and 4 Cu, and corners with 4 Eu and 2 Lu (Lu–Te–Lu 135°). Through its 4 Te, Cu shares edges with 3 Eu and 4 Lu, and corners with 4 Eu and 2 Cu (Cu–Te–Cu 107°).", "The formation energy is relative to distorted bcc Eu (antiferromagnetic in r²SCAN+rVV10), hcp Lu (ferromagnetic in r²SCAN+rVV10, unlike the real metal; the moments lower that metal by about 25 meV per Lu atom), fcc Cu and trigonal Te.", "The relaxed crystal is itself among the listed phases, one from our own calculations.", "The magnetic order is undecided, since the lowest states are too close to rank with confidence.", "The band gap is indirect, from Γ to a point near k = (0, 0.77, 0). Both edges of the gap belong to the majority spin. The least direct gap within one spin lies at a point near k = (0, 0.77, 0). r²SCAN puts europium's filled 4f states too high, so the real gap may be much wider than r²SCAN's. Here k is in the reciprocal axes of the conventional cell."], "on_the_method": {"known_error": "On compounds with a large volume per atom in our tests, it missed measured formation enthalpies by 0.06 eV per atom and volumes by 1.7% on average. Its competing phases and elements may have used any of our builds. Put on one zero, their energies agreed within 0.13 meV per atom in nine of ten, but about one magnetic run in fifty ended in another state."}}, "run_times": {"relaxation_and_ground_state": ["The learned potential PET-OMat, first guess at the structure, which DFT may not use (12 atoms): 10 s on 4 vCPUs (AMD EPYC).", "Our DFT code, r²SCAN+rVV10 single point, 4 runs (12 atoms, spin-polarised): from 25 s to 33 s (both of those: 48 k-points, light settings) on 4 vCPUs (Intel Xeon), summing to 1.9 min.", "Our DFT code, r²SCAN+rVV10 single point, 10 runs (spin-polarised): from 8 s (24 atoms, 24 k-points, light settings) to 65 s (24 atoms, 80 k-points) on 16 vCPUs, summing to 4.3 min.", "Our DFT code, r²SCAN+rVV10 relaxation (12 atoms, 81 k-points, spin-polarised, 5 steps): 40 s on 16 vCPUs (Intel Xeon).", "Our DFT code, r²SCAN+rVV10 single point with band energies, 4 runs (12 atoms, spin-polarised): from 20 s (48 k-points, bands at 13 k-points) to 54 s (160 k-points, bands at 99 k-points) on 16 vCPUs (Intel Xeon), summing to 2.6 min.", "Our DFT code, r²SCAN+rVV10+SOC single point with band energies, 2 runs (12 atoms, 48 k-points): 59 s (bands at 13 k-points) and 68 s (with a search for the band edges over many further k-points) on 16 vCPUs (Intel Xeon).", "Together these used 2.7 vCPU-hours."]}}